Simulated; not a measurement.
{"formula": "Ti3Mn2Ag", "space_group": "P4/mmm", "property": "orbital make-up of the electronic states", "method": {"name": "r²SCAN, with Löwdin's projections of the states", "program": "our DFT code", "known_error": "In our tests on 61 crystals, our DFT code and VASP agreed within 0.05 eV on a centre and 1 point on a share nine times in ten, but another choice of orbitals often changes a share by 10 to 60% of itself, and typically moves a centre by 0.1 eV, or by 0.3 for an early metal's d and 0.7 for a metal's p."}, "notes": ["Our DFT code projects the states on free atoms' orbitals, made orthogonal by Löwdin's method, and our own script averages over energy, so counts and shares are approximate.", "A shell's centre is the mean energy of the middle 80% of its filled states, over all its element's atoms, and its marks are the means around their 10% and 90% points. Its count includes its share of the bonds, so a formally empty shell has one too.", "Energies are from the Fermi level, and states are counted down to −12 eV, or −17 for Ti 3d. A shell may have gaps between its marks, so its centre is a mean and needn't be a level. Weight in a distant band can pull a mark far out, and the centre too.", "Densities of states are of both spins, and are converged to about 5%, except beside narrow peaks and in dips. Those at the Fermi level are averaged over about 0.1 eV, so beside a steep edge they take in its tail.", "The rest of the states lies in shells that aren't named, such as most elements' outer s, or in no orbital, as between the atoms. Most metals' empty p shells aren't projected on, so their neighbours' counts and shares take in part of that weight."], "structure": {"cell": {"a": 2.984, "c": 9.746}, "sites": [["Ti", "1a", 0, 0, 0], ["Ti", "2g", 0, 0, 0.2939], ["Mn", "2h", 0.5, 0.5, 0.1573], ["Ag", "1d", 0.5, 0.5, 0.5]], "relaxed_in": "r²SCAN", "starting_structure": "a calculated one from the Open Quantum Materials Database"}, "values": {"filled_shells": {"Ti 3d": {"electrons_per_atom": 2.9, "centre_eV": -1.77, "lower_mark_eV": -3.6, "upper_mark_eV": -0.5}, "Mn 3d": {"electrons_per_atom": 6.0, "centre_eV": -1.45, "lower_mark_eV": -2.7, "upper_mark_eV": -0.5}, "Ag 4d": {"electrons_per_atom": 9.8, "centre_eV": -5.44, "lower_mark_eV": -6.1, "upper_mark_eV": -4.3}}, "states_at_the_fermi_level_per_eV_per_atom": 0.55, "mean_states_per_eV_per_atom_in_ranges_from_the_fermi_level": {"−1.5 to 0 eV": 1.35, "−0.3 to 0 eV": 0.72, "0 to 0.3 eV": 0.54, "0 to 1.5 eV": 0.69}, "shares_at_the_fermi_level_percent": {"Ti 3d": 48, "Mn 3d": 26, "Ag 4d": 2, "the rest": 23}, "states_at_the_fermi_level_per_eV_per_atom_of_its_element": {"Ti 3d": 0.53, "Mn 3d": 0.44, "Ag 4d": 0.081}}, "ground_state": {"method": "r²SCAN", "program": "our DFT code", "energy_above_hull_meV_per_atom": 21, "magnetic_order": "none"}, "notes_on_the_results": {"notes": ["Within 1.5 eV of the Fermi level the density of states, per eV and atom and averaged over about 0.1 eV, is highest (1.96) at −1.20 eV. It stays above half of that from −2.33 to −0.53 eV, which reaches beyond those 1.5 eV. Within 1.5 eV of the Fermi level it is lowest (0.40) at +1.15 eV."]}, "run_times": {"this_property": ["Our DFT code, r²SCAN single point with density of states (6 atoms, 576 k-points, 3,388-point k-mesh for the density of states): 34 s on 4 vCPUs (AMD EPYC)."]}}